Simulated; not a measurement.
{"formula": "Pt2CuAu", "space_group": "R-3m", "property": "band gap", "method": {"name": "HSE06, without phonons or spin–orbit coupling", "program": "dft", "known_error": "In our tests HSE06 closed several narrow gaps, of up to 0.3 eV, and an optical one of 0.75 eV. A zero can also be false where the real crystal has a lower symmetry."}, "values": {"band_gap_eV": 0.0, "band_gap_with_spin_orbit_eV": null}, "structure": {"cell": {"a": 2.771, "c": 27.074}, "sites": [["Pt", "6c", 0, 0, 0.2569], ["Cu", "3a", 0, 0, 0], ["Au", "3b", 0, 0, 0.5]], "relaxed_in": "r²SCAN", "starting_structure": "a calculated one from the Alexandria database"}, "ground_state": {"method": "r²SCAN", "program": "dft", "energy_above_hull_meV_per_atom": 33, "band_gap_eV": 0.0, "band_gap_with_spin_orbit_eV": 0.0, "magnetic_order": "none"}, "notes_on_the_results": {"notes": ["HSE06 with spin–orbit coupling wasn't run, since so plain a metal would have no gap with it either."]}, "run_times": {"this_property": ["HSE06 single point with band energies (4 atoms, 256 k-points, bands at 8 k-points): 14 s on 16 vCPUs (AMD EPYC)."]}}